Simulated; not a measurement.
{"formula": "SrTe", "space_group": "Fm-3m", "property": "an insulator's quasiparticle gap, as photoemission measures it", "method": {"name": "G₀W₀, starting from the crystal as relaxed in r²SCAN+rVV10", "program": "dft", "settings": {"start": "r²SCAN"}, "as_run": ["G₀W₀ from r²SCAN, by the DFT code, on the structure that r²SCAN+rVV10 relaxed in the DFT code, with the screening's full dependence on frequency and without spin–orbit coupling or phonons."], "by_quantity": ["band gap, least direct gap: G₀W₀ from r²SCAN"], "in_general": "One step of many-body perturbation theory corrects a starting functional's band edges for screened exchange and correlation. Excitons, phonons and spin–orbit coupling, which usually lower absorption edges, are left out. Started from r²SCAN it averaged 0.1 eV above 24 simple solids' measured gaps, and started from HSE06 0.3, scattering by 0.2. From r²SCAN, shallow filled d levels left gaps too narrow, by 1.4 eV in CuCl and 0.5 in ZnO, probably partly because our basis is incomplete. The DFT code calculates the quasiparticle levels. Our own scripts extrapolate them in plane waves and k-points, interpolate the corrections onto the crystal's denser bands, and for heavy atoms may estimate spin–orbit coupling from its effect in r²SCAN."}, "notes": ["G₀W₀ from r²SCAN, by the DFT code, on the structure that r²SCAN+rVV10 relaxed in the DFT code, with the screening's full dependence on frequency and without spin–orbit coupling or phonons."], "structure": {"cell": {"a": 6.666}, "sites": [["Sr", "4a", 0, 0, 0], ["Te", "4b", 0.5, 0.5, 0.5]], "relaxed_in": "r²SCAN+rVV10", "starting_structure": "a calculated one from the Materials Project"}, "values": {"band_gap_by_G₀W₀_from_r²SCAN_in_eV": 3.3, "least_direct_gap_by_G₀W₀_from_r²SCAN_in_eV": 4.11, "excess_of_the_least_direct_gap_over_the_band_gap_by_G₀W₀_from_r²SCAN_in_eV": 0.81}, "notes_on_the_results": {"notes": ["Band gap by G₀W₀: 3.30 eV, indirect, from Γ to X. The least direct gap is 4.11 eV, at X.", "In r²SCAN without rVV10, G₀W₀'s two edge states lie 2.12 eV apart. With bare exact exchange in place of r²SCAN's exchange and correlation they would lie 7.8 eV apart, so screening takes back 4.5 eV. The quasiparticles' weights Z are 0.79 at the top and 0.81 at the bottom.", "Convergence: 64 k-points, with the screening and the empty bands cut off at 100 eV, give an unconverged 3.04 eV. Extrapolating the mesh, from 27 and 64 points, changes that by +0.05 eV. Extrapolating the basis, by runs with harder PAW files and cutoffs of up to 400 eV on a coarser mesh, and by a remainder that is fitted to higher cutoffs in small cells, changes it by +0.21 eV. The numerical error is about ±0.07 eV, mostly from the basis.", "Spin–orbit coupling narrows r²SCAN's gap by 0.27 eV, and with its effect on each edge G₀W₀ would give about 3.03 eV."], "on_the_method": {"caveats": ["The numerical error is about ±0.07 eV, mostly from the basis."], "uncertainty_of_the_calculation": {"band gap": "0.07 eV"}}}, "run_times": {"this_calculation": ["G₀W₀@r²SCAN quasiparticle energies with their ground state, 6 runs (2 atoms): from 3 s (3×3×3 k-mesh, 181 bands, 100 eV screening cutoff) to 2.5 min (2×2×2 k-mesh, 1,358 bands, 400 eV screening cutoff) on 4 vCPUs (AMD EPYC), summing to 3.2 min.", "r²SCAN+rVV10 single point with band energies (2 atoms, 5×5×5 k-mesh, bands at 7 k-points): 5 s on 4 vCPUs (Intel Xeon Platinum 8175M).", "r²SCAN single point, 2 runs (2 atoms): 1 s (8×8×8 k-mesh) and 2 s (5×5×5 k-mesh) on 4 vCPUs (AMD EPYC).", "r²SCAN single point with band energies, 3 runs (2 atoms, 5×5×5 k-mesh): from 1 s (bands at 12 k-points) to 2 s (bands at 47 k-points) on 4 vCPUs, summing to 4 s.", "r²SCAN+SOC single point with band energies (2 atoms, 5×5×5 k-mesh, with a search for the band edges over many further k-points): 9 s on 4 vCPUs (AMD EPYC).", "Together these used 14 vCPU-minutes."]}}